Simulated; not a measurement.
{"formula": "NiRuRh6", "space_group": "P4/mmm", "property": "orbital make-up of the electronic states", "method": {"name": "r²SCAN, with Löwdin's projections of the states", "program": "our DFT code", "known_error": "In our tests on 61 crystals, our DFT code and VASP agreed within 0.05 eV on a centre and 1 point on a share nine times in ten, but another choice of orbitals often changes a share by 10 to 60% of itself, and typically moves a centre by 0.1 eV, or by 0.3 for an early metal's d and 0.7 for a metal's p."}, "notes": ["Our DFT code projects the states on free atoms' orbitals, made orthogonal by Löwdin's method, and our own script averages over energy, so counts and shares are approximate.", "A shell's centre is the mean energy of the middle 80% of its filled states, over all its element's atoms, and its marks are the means around their 10% and 90% points. Its count includes its share of the bonds, so a formally empty shell has one too.", "Energies are from the Fermi level, and states are counted down to −12 eV. A shell may have gaps between its marks, so its centre is a mean and needn't be a level. Weight in a distant band can pull a mark far out, and the centre too.", "Densities of states are of both spins, and are converged to about 5%, except beside narrow peaks and in dips. Those at the Fermi level are averaged over about 0.1 eV, so beside a steep edge they take in its tail.", "The rest of the states lies in shells that aren't named, such as most elements' outer s, or in no orbital, as between the atoms. Most metals' empty p shells aren't projected on, so their neighbours' counts and shares take in part of that weight.", "The remaining notes are on the crystal's structure and ground state.", "r²SCAN can give a metal moments that are too large, or that the real one lacks, and can choose the wrong order."], "structure": {"cell": {"a": 3.765, "c": 7.544}, "sites": [["Ni", "1a", 0, 0, 0], ["Ru", "1b", 0, 0, 0.5], ["Rh", "1c", 0.5, 0.5, 0], ["Rh", "1d", 0.5, 0.5, 0.5], ["Rh", "4i", 0, 0.5, 0.25]], "relaxed_in": "r²SCAN", "starting_structure": "a calculated one from the Alexandria database"}, "values": {"filled_shells": {"Ni 3d": {"electrons_per_atom": 8.7, "centre_eV": -2.08, "lower_mark_eV": -4.1, "upper_mark_eV": -0.6}, "Ru 4d": {"electrons_per_atom": 7.1, "centre_eV": -3.2, "lower_mark_eV": -5.7, "upper_mark_eV": -0.6}, "Rh 4d": {"electrons_per_atom": 8.2, "centre_eV": -3.14, "lower_mark_eV": -5.5, "upper_mark_eV": -0.7}}, "states_at_the_fermi_level_per_eV_per_atom": 1.04, "mean_states_per_eV_per_atom_in_ranges_from_the_fermi_level": {"−1.5 to 0 eV": 1.37, "−0.3 to 0 eV": 1.15, "0 to 0.3 eV": 1.08, "0 to 1.5 eV": 1.06}, "shares_at_the_fermi_level_percent": {"Rh 4d": 68, "Ni 3d": 14, "Ru 4d": 12, "the rest": 6}, "states_at_the_fermi_level_per_eV_per_atom_of_its_element": {"Ni 3d": 1.21, "Ru 4d": 0.98, "Rh 4d": 0.95}}, "ground_state": {"method": "r²SCAN", "program": "our DFT code", "energy_above_hull_meV_per_atom": 24, "magnetic_order": "antiferromagnetic"}, "notes_on_the_results": {"notes": ["Within 1.5 eV of the Fermi level the density of states, per eV and atom and averaged over about 0.1 eV, is highest (1.63) at +0.55 eV. Within 1.5 eV of the Fermi level it is lowest (0.30) at the upper end of that range."]}, "run_times": {"this_property": ["Our DFT code, r²SCAN single point with density of states (16 atoms, 250 k-points, 1,377-point k-mesh for the density of states, spin-polarised): 91 s on 16 vCPUs (AMD EPYC)."]}}